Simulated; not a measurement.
{"fragment": "AlH(CH3)2Cl", "formula": "AlC2H7Cl", "face": "Ni₂Al₃(10-11)", "about": "Part of a network of reactions for the thermal atomic layer deposition of Ni2Al3 on itself. The slab was cut from the crystal at rev-vdW-DF2's lattice (a = 4.023, c = 4.895 Å), and is 8.5 Å thick, with its lowest 56% of atoms held and Al outermost. In rev-vdW-DF2 it had the lowest surface energy of 27 endings of 9 low-index faces that aren't polar, each in its smallest cell, at chemical potentials midway between those of the film's equilibria with its two neighbouring solids. In rev-vdW-DF2's tests of this slab with Cl, CO and an adatom, a finer k-mesh than the energies' moved an energy of adsorption by up to 0.01 eV (0.9%), a wider cell (where the site was the same) by 0.01 eV (0.9%), and more held layers by 0.04 eV (2.9%), where the percentages are of those energies' mean size.", "method": "Plane-wave PAW DFT. rev-vdW-DF2 made the structures and vibrations, from starts that learned potentials proposed, and r²SCAN+rVV10, optB88-vdW and RPBE are single points on those structures. optB88-vdW is close kin to rev-vdW-DF2, so their agreement shows little, and RPBE has no dispersion, so it binds large fragments too weakly. A star marks what is adsorbed. Each fragment is alone in its cell on a clean face, where a film that grows is crowded and rough. Energies are electronic, with no zero-point energy unless they say so. The slab is Al60Ni30, with its lowest 50 atoms held, in a cell of 1.21 nm² by 27.5 Å, with a dipole correction. Its k-mesh is 2×2 shifted for structures and 3×3 for energies, which are extrapolated from a Gaussian smearing of 0.2 eV. Each energy had a search for lower electronic states. rev-vdW-DF2's also tested for a magnet, and the other methods have spin only where it found one. Free molecules and solids were relaxed in rev-vdW-DF2 too, in cells and meshes of their own, and each method has one cutoff for them and the slab. Atoms count as bonded within 1.22 times the sum of their covalent radii plus 0.1 Å, and hollows of different stacking aren't told apart. Wavenumbers are with the slab held still, so by the reduced mass the stretch of a bond to one of its atoms is too low, by up to about half where that atom is much the lighter.", "search": "The learned potential PET-MAD relaxed 112 starts, which were made by docking it at random sites. It then tried 64 changes to the lowest. Another learned potential relaxed 144 more starts. DFT relaxed 5 of the proposed structures.", "known_errors": ["Against 9 binding energies of H, O and small molecules on Ru, Rh and Ir, derived from measurements, the mean absolute error was 0.33 eV (29% of the mean size) in rev-vdW-DF2, 0.49 (43%) in r²SCAN+rVV10, 0.33 (29%) in optB88-vdW and 0.29 (25%) in RPBE. In rev-vdW-DF2, all of them were too strong. RPBE's error is mostly that of NH₃ and two alkanes, which it binds too weakly or not at all. In rev-vdW-DF2, 7 differences between them of over 0.2 eV (0.61 on average) were 25% off, and 100% had the right sign. So rev-vdW-DF2 missed our pass mark (0.2 eV and 25%, with differences under 50% off and 85% right in sign). Trends between faces are barely tested. No measured case had a halogen, a precursor or a large ligand, or was on Mo or a compound.", "In all 26 whole reactions that were checked against tabulated enthalpies (of metal halides, carbonyls and RuO₄), all four methods put the way from the gaseous precursor to the film too far uphill, by a mean 1.6 to 1.9 eV a molecule (47% to 57% of the mean size). Their spread doesn't show this error, and how it's shared among the steps is unknown.", "A random 75 early fragments were searched again, about three times as hard and from another seed. In rev-vdW-DF2 that found a state over 0.1 eV lower (3% of a mean formation energy) in 6 of them, by at most 0.8 eV. The larger ones among them had had about 50 to 65 starts on PET-MAD, where later ones have 112."], "first_starts_that_became_something_else_on_PET-MAD": {"AlH(CH3)Cl* + CH3*": 15, "Al(CH3)2Cl* + H*": 7, "AlH(CH3)2* + Cl*": 4, "Al(CH3)Cl* + CH3* + H*": 2, "others": 1}, "formation_energy_eV": {"reaction": "Al(solid) + 2 CH4(g) + HCl(g) → AlH(CH3)2Cl* + H2(g)", "rev-vdW-DF2": -1.94, "r²SCAN+rVV10": -2.06, "optB88-vdW": -2.29, "RPBE": -1.06, "range": "1.23 eV, 67% of their mean size (0.35 eV without RPBE)", "signs": "agree"}, "in_rev-vdW-DF2": {"bonded": "Cl to 1 Al; H to 1 Al", "bonds_to_the_slab_Å": {"Cl10–Al(s)": [2.4], "H11–Al(s)": [1.7]}, "own_bonds_Å": {"Al1–C2": 1.96, "Al1–C6": 1.96, "Al1–Cl10": 2.31, "Al1–H11": 1.7}, "bader_charge_e": -0.92, "bader_charges_e": {"Al1": 2.27, "C2": -0.72, "C6": -0.71, "Cl10": -0.89}, "work_function_eV": {"clean": 3.87, "with_it": 3.98}, "largest_move_of_a_slab_atom_Å": 0.23, "poses_and_their_eV_above_it_on_the_structures_mesh": [["Cl to 1 Al; H to 1 Al", 0.0], ["Al to 4 Al; Cl to 1 Al; H to 1 Al", 0.01]], "structure_Å": "Al1 0.00 0.00 3.25; C2 0.50 -1.85 3.68; H3 0.16 -2.57 2.92; H4 1.60 -1.95 3.77; H5 0.06 -2.16 4.64; C6 0.23 1.58 4.38; H7 -0.35 1.50 5.31; H8 -0.10 2.50 3.86; H9 1.28 1.72 4.66; Cl10 -2.19 0.03 2.50; H11 0.73 0.38 1.76; Al(s) -2.20 -0.36 0.13; Al(s) 0.74 0.57 0.07"}, "run_times": ["a search for a fragment's poses with the learned potential PET-MAD (101 atoms): 933 s on 16 vCPUs (Intel Xeon).", "relaxations with a learned potential, and not DFT (101 atoms): 21 s on one shared H100.", "rev-vdW-DF2 relaxation of a slab, 6 runs (90 to 101 atoms): 31 to 602 s each on 16 vCPUs (AMD EPYC, Intel Xeon).", "rev-vdW-DF2 single point on a slab, with a search for lower electronic states, 4 runs (90 to 101 atoms): 22 to 1,412 s each on 16 vCPUs (AMD EPYC, Intel Xeon).", "r²SCAN+rVV10 single point on a slab, with a search for lower electronic states, 2 runs (90 to 101 atoms): 209 to 215 s each on 16 vCPUs (Intel Xeon).", "optB88-vdW single point on a slab, with a search for lower electronic states, 2 runs (90 to 101 atoms): 75 to 123 s each on 16 vCPUs (AMD EPYC, Intel Xeon).", "RPBE single point on a slab, with a search for lower electronic states, 2 runs (90 to 101 atoms): 40 to 205 s each on 16 vCPUs (AMD EPYC, Intel Xeon).", "rev-vdW-DF2 force constants of an adsorbate by finite differences in the DFT code, 2 runs (101 atoms): 598 to 669 s each on 16 vCPUs (AMD EPYC, Intel Xeon)."]}